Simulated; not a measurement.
{"formula": "ScOsH5", "space_group": "Cmcm", "property": "spin–orbit splittings at the band edges", "method": {"name": "r²SCAN with spin–orbit coupling", "program": "dft", "known_error": "In our tests on 11 semiconductors with no atom heavier than tellurium, r²SCAN's split-off energies were typically 5% under the measured ones (in Carrier and Wei, arXiv:cond-mat/0403409), while its gaps are usually too narrow, and its spin splittings have had only one test against measurement (Sakano et al., arXiv:1205.3005)."}, "notes": ["The bands, and so the gap, were made self-consistent with spin–orbit coupling, with no atom moved.", "The crystal has an inversion, which with time reversal keeps every level twofold, so no band's spins are split.", "Coordinates of k are in the reciprocal axes of the conventional cell.", "The remaining notes are on the crystal's structure and ground state.", "The gap in r²SCAN is typically 20 to 30% too narrow, by our tests.", "With spin–orbit coupling a gap in r²SCAN is usually too narrow, so it needn't be nearer the real one than the gap without."], "structure": {"cell": {"a": 4.539, "b": 8.076, "c": 5.889}, "sites": [["Sc", "4c", 0, 0.3231, 0.25], ["Os", "4a", 0, 0, 0], ["H", "4c", 0, 0.8782, 0.25], ["H", "16h", 0.2237, 0.3697, 0.5628]], "relaxed_in": "r²SCAN", "starting_structure": "a guess, made by putting other elements into another crystal's structure, and relaxing or resizing it with learned potentials"}, "values": {"r²SCAN_gap_without_the_coupling_eV": 1.36, "r²SCAN_gap_with_the_coupling_eV": 1.25, "valence_top_at": "near k = (0.63, 0, 0)", "conduction_bottom_at": "near k = (0.2, 0, 0.33)", "valence_spin_splitting_meV": 0, "valence_spin_splitting_coefficient_α_eV_Å": 0, "conduction_spin_splitting_meV": 0, "conduction_spin_splitting_coefficient_α_eV_Å": 0}, "ground_state": {"method": "r²SCAN", "program": "dft", "energy_above_hull_meV_per_atom": 0, "magnetic_order": "none"}, "notes_on_the_results": {"notes": ["Without the coupling, neither edge is a threefold level that lies clear of the other bands, so no split-off energy is given."]}, "run_times": {"this_property": ["r²SCAN+SOC single point with band energies (14 atoms, 90 k-points, with a search for the band edges over many further k-points): 8 s on 16 vCPUs (AMD EPYC)."]}}